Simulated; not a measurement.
{"material": "amorphous SiO₂/largely crystalline HfO₂ with an oxide layer of 75% Ti and 25% Li", "family": "dipole layers between amorphous silica and largely crystalline hafnia", "design": {"dopant": "Li", "codopant": "Ti", "share": 75}, "added_cations_1e14_per_cm2": {"Li": 1.81, "Ti": 5.44}, "method": "Learned potentials made this structure. NEP89 quenched the two films, and PET-MAD relaxed them, and then, with every mass set to 25 u, melted the middle of the stack at 5000 K, held it at 3200 K for 4.5 ps, cooled it to 1400 K in 9 ps and then to 100 K, and relaxed it. r²SCAN at 500 eV (PAW, Γ point, dipole correction) then relaxed it for up to 12 steps, towards 0.12 eV/Å. Atoms tagged 0 stayed where the potentials put them, and those tagged 2 moved as one body. The undoped stacks' and crystalline oxides' values were calculated beforehand in the DFT code, with the same PAW files. A threshold shift is the vacuum step of a blank, which is the same stack with a layer of HfO₂, less this stack's.", "check_against_measurements": "This method missed its check: for six elements, differences between mean shifts were 0.32 V off, where 0.25 was allowed and predicting no change gives 0.44. That supports a large change's direction, and not its size. The other quantities are unchecked. No measured shift was compared for Li. Measured with Ti alone, in other stacks: about +0.25 V for 1 nm of its oxide (Maeng et al., Applied Physics Letters 96, 082905, 2010).", "limits": "There is no silicon channel, gate metal or fixed charge, and the layer was put at the interface by hand. The potentials have no explicit long-range electrostatics. PET-MAD's energies favour large dipoles more than r²SCAN's do, so it probably exaggerates differences between layers. The slab's free faces can set its gap. The melt's height is fixed by an assumed volume for each oxide, which the added thickness mostly repeats.", "note": "This is one small glass. Its step scatters from glass to glass by 0.6 to 1.2 V, depending on the layer, so only the mean of many is a prediction. A state's shares are as the DFT code divides it among the atoms, and another division would give other shares.", "zero_of_the_shifts": "The blank only adds HfO₂ to HfO₂, which should shift nothing, yet its vacuum step lies 0.26 ± 0.05 V from that of the stack with no layer, for an unknown cause. So the zero of these shifts is unsure by about that much, and those from the blank were mostly more negative than the measured ones.", "threshold_shift_of_all_cells_V": {"mean": -0.454, "standard_error": 0.077, "cells": 128, "mean_from_the_stack_with_no_layer": -0.189}, "r2SCAN": {"vacuum_step_hafnia_less_silica_eV": -1.074, "slab_gap_eV": 3.392, "highest_filled_state_shares": {"O": 0.94, "Si": 0.0, "Hf": 0.04, "Ti": 0.01, "Li": 0.0}, "lowest_empty_state_shares": {"O": 0.19, "Si": 0.0, "Hf": 0.02, "Ti": 0.78, "Li": 0.0}, "threshold_shift_V": 0.277, "largest_force_left_eV_per_angstrom": 0.068, "dopants": {"Li": {"effective_coordination_number": 4.17, "oxygen_bond_angstrom": 2.045, "share_of_its_oxygens_on_Si": 0.6, "share_of_its_oxygens_on_Hf": 0.5}, "Ti": {"effective_coordination_number": 4.26, "oxygen_bond_angstrom": 1.855, "share_of_its_oxygens_on_Si": 0.38, "share_of_its_oxygens_on_Hf": 0.52}}, "Si_O_Si_bridges": 43, "oxygens_on_one_Si": 10, "O_O_bonds": 0}, "structure_from_the_learned_potentials": {"cell_angstrom": [10.5, 10.5, 28.0], "elements": "O Si O O Si O O O Si O O O Si Si O O Si O O Si Si Si O O O O O O O Si Si O O Si O Si Si O Si O O O O O O O Si O O Si O Si O Si O Si O O O Si O O O Si O O Si Si O O O O O O Hf O O Hf O Hf O Hf O O Hf O O O O O O Hf O O Hf Hf O O Hf O Hf O O O O O O Hf Hf Hf O Hf O Hf Hf O Hf O O O O Hf O O O Hf Hf O O Hf O O O Hf O O Hf O O O Hf O O O O O O Ti Ti O Ti Li O O O O Ti O O O O O Li Ti Ti", "tags": "111010011110011110000000011011011100110100001000111110100110100100001011222122221211212122112121111122112111112221121122112212211222121112221221111111111111111111111", "positions_angstrom": [[0.04, 8.307, 12.207], [0.633, 8.828, 10.81], [6.016, 6.224, 8.902], [5.727, 4.44, 7.182], [4.672, 7.245, 11.71], [9.86, 3.636, 5.782], [4.069, 10.345, 7.52], [7.683, 8.104, 10.443], [4.066, 2.48, 12.389], [6.789, 3.868, 9.543], [2.717, 2.709, 16.179], [3.89, 1.062, 5.178], [5.192, 7.603, 5.966], [6.077, 2.616, 10.254], [0.589, 5.266, 10.044], [3.123, 5.864, 9.035], [1.545, 6.269, 9.188], [2.062, 2.992, 5.53], [9.553, 6.292, 5.94], [6.739, 4.906, 8.339], [4.602, 10.347, 5.975], [10.162, 10.208, 6.408], [0.714, 2.523, 7.718], [4.682, 3.587, 5.094], [3.867, 2.398, 7.436], [8.037, 7.988, 13.081], [2.61, 1.808, 12.032], [0.279, 1.008, 5.61], [8.986, 1.884, 9.584], [8.568, 8.707, 9.24], [3.622, 2.554, 5.817], [1.367, 7.729, 9.894], [4.74, 3.099, 11.041], [7.694, 7.127, 11.774], [6.201, 0.14, 6.143], [4.479, 6.776, 8.81], [10.184, 5.066, 11.407], [0.822, 1.599, 10.041], [4.22, 1.172, 8.462], [3.256, 0.906, 9.679], [7.399, 4.626, 5.206], [4.439, 8.884, 5.268], [8.222, 4.952, 7.653], [5.248, 6.187, 5.171], [5.664, 1.508, 9.132], [1.017, 6.368, 7.647], [5.783, 4.693, 5.589], [9.318, 7.638, 8.275], [8.875, 6.036, 11.481], [9.158, 1.044, 14.22], [1.703, 9.965, 11.189], [2.094, 0.962, 10.759], [1.969, 7.342, 13.785], [8.778, 4.847, 6.106], [4.602, 4.954, 16.948], [7.301, 9.563, 6.645], [8.658, 9.953, 5.867], [3.711, 3.626, 13.492], [3.593, 6.053, 12.034], [10.303, 7.266, 7.031], [9.252, 1.277, 12.527], [10.142, 0.188, 7.962], [4.367, 7.405, 7.336], [8.799, 2.208, 11.217], [7.586, 9.566, 8.248], [0.325, 8.695, 6.377], [10.347, 1.604, 8.729], [0.586, 2.57, 6.102], [9.536, 3.601, 11.448], [6.732, 8.081, 6.243], [9.77, 9.442, 10.111], [4.463, 7.728, 10.149], [8.696, 9.429, 20.892], [5.197, 6.706, 21.091], [1.698, 8.18, 22.477], [10.412, 8.139, 18.866], [3.439, 1.784, 22.901], [10.444, 0.344, 21.371], [5.19, 4.176, 20.894], [10.444, 5.592, 21.378], [8.958, 5.415, 17.259], [5.199, 8.179, 22.481], [3.462, 5.433, 19.262], [1.55, 9.665, 14.437], [6.945, 0.342, 21.378], [5.488, 7.334, 17.939], [6.943, 1.782, 22.906], [5.177, 2.209, 15.606], [10.447, 9.475, 22.844], [1.695, 6.705, 21.089], [1.651, 8.087, 17.049], [8.918, 4.088, 18.724], [1.694, 1.456, 21.085], [10.369, 1.608, 15.175], [8.691, 2.928, 22.482], [1.68, 9.379, 18.656], [3.483, 0.147, 19.226], [6.961, 4.179, 16.279], [7.949, 8.453, 15.106], [5.689, 2.371, 18.017], [1.691, 2.928, 22.478], [6.95, 9.475, 22.854], [9.966, 7.542, 15.395], [2.814, 5.294, 15.07], [3.446, 7.036, 22.901], [6.875, 6.821, 15.26], [3.952, 7.796, 15.655], [5.029, 4.073, 18.794], [10.323, 1.296, 17.23], [3.382, 6.818, 17.308], [10.443, 1.781, 22.902], [3.445, 5.593, 21.376], [8.696, 6.706, 21.09], [3.768, 1.342, 17.471], [1.74, 4.217, 18.81], [8.694, 1.459, 21.089], [10.473, 6.871, 17.315], [1.612, 5.591, 17.361], [3.449, 9.478, 22.852], [10.448, 7.033, 22.905], [0.24, 2.957, 18.396], [8.741, 9.382, 18.68], [5.202, 9.426, 20.896], [5.195, 1.455, 21.092], [6.947, 4.976, 19.065], [8.698, 8.179, 22.479], [6.944, 5.591, 21.379], [3.314, 8.15, 18.873], [1.761, 0.476, 17.272], [3.444, 0.342, 21.375], [6.934, 4.224, 22.855], [1.701, 9.427, 20.891], [10.463, 5.352, 19.317], [5.191, 2.93, 22.48], [6.941, 10.125, 19.235], [10.399, 0.19, 19.174], [5.131, 9.202, 18.745], [8.685, 4.178, 20.897], [6.948, 7.032, 22.906], [1.691, 4.177, 20.895], [6.934, 6.165, 17.044], [10.436, 4.224, 22.852], [3.44, 4.227, 22.852], [9.067, 10.287, 16.951], [8.156, 7.875, 17.37], [6.166, 6.59, 11.873], [7.187, 2.11, 11.317], [3.841, 3.832, 15.434], [3.337, 8.745, 14.311], [3.302, 2.885, 18.804], [2.397, 5.583, 13.304], [8.912, 9.547, 12.306], [6.496, 9.726, 14.774], [5.007, 10.321, 17.166], [3.769, 0.036, 14.812], [4.35, 8.433, 12.773], [6.974, 2.497, 16.471], [9.322, 9.901, 14.187], [5.115, 1.372, 12.909], [0.741, 5.163, 12.643], [8.47, 2.384, 17.654], [7.746, 1.622, 14.855], [1.874, 0.934, 15.007], [5.436, 0.646, 14.548], [0.411, 8.426, 14.03]]}, "structure_after_r2SCAN": {"cell_angstrom": [10.5, 10.5, 28.0], "elements": "O Si O O Si O O O Si O O O Si Si O O Si O O Si Si Si O O O O O O O Si Si O O Si O Si Si O Si O O O O O O O Si O O Si O Si O Si O Si O O O Si O O O Si O O Si Si O O O O O O Hf O O Hf O Hf O Hf O O Hf O O O O O O Hf O O Hf Hf O O Hf O Hf O O O O O O Hf Hf Hf O Hf O Hf Hf O Hf O O O O Hf O O O Hf Hf O O Hf O O O Hf O O Hf O O O Hf O O O O O O Ti Ti O Ti Li O O O O Ti O O O O O Li Ti Ti", "tags": "111010011110011110000000011011011100110100001000111110100110100100001011222122221211212122112121111122112111112221121122112212211222121112221221111111111111111111111", "positions_angstrom": [[0.055, 8.159, 12.096], [0.641, 8.799, 10.754], [6.017, 6.221, 8.902], [5.727, 4.44, 7.182], [4.656, 7.262, 11.66], [9.86, 3.636, 5.782], [4.069, 10.345, 7.52], [7.689, 8.084, 10.422], [4.035, 2.44, 12.264], [6.798, 3.857, 9.525], [2.737, 2.655, 15.94], [3.89, 1.062, 5.178], [5.192, 7.603, 5.966], [6.081, 2.602, 10.218], [0.61, 5.282, 10.045], [3.138, 5.845, 9.025], [1.565, 6.267, 9.174], [2.062, 2.992, 5.53], [9.553, 6.292, 5.94], [6.739, 4.906, 8.339], [4.602, 10.347, 5.975], [10.162, 10.208, 6.408], [0.714, 2.523, 7.718], [4.682, 3.587, 5.094], [3.867, 2.398, 7.436], [8.075, 7.896, 13.014], [2.549, 1.815, 11.992], [0.279, 1.008, 5.61], [8.961, 1.904, 9.515], [8.568, 8.703, 9.229], [3.622, 2.554, 5.817], [1.412, 7.759, 9.806], [4.712, 3.091, 10.94], [7.679, 7.062, 11.721], [6.201, 0.14, 6.143], [4.479, 6.776, 8.81], [10.184, 5.04, 11.386], [0.792, 1.58, 10.04], [4.22, 1.172, 8.462], [3.24, 0.896, 9.667], [7.399, 4.626, 5.206], [4.439, 8.884, 5.268], [8.222, 4.952, 7.653], [5.248, 6.187, 5.171], [5.679, 1.481, 9.106], [1.017, 6.368, 7.647], [5.783, 4.693, 5.589], [9.318, 7.638, 8.275], [8.83, 5.948, 11.4], [9.157, 0.936, 14.032], [1.684, 9.945, 11.179], [2.066, 0.935, 10.735], [1.965, 7.297, 13.727], [8.778, 4.847, 6.106], [4.712, 4.835, 16.745], [7.301, 9.563, 6.645], [8.658, 9.953, 5.867], [3.744, 3.612, 13.346], [3.571, 6.069, 11.949], [10.303, 7.266, 7.031], [9.28, 1.186, 12.37], [10.142, 0.188, 7.962], [4.367, 7.405, 7.336], [8.799, 2.192, 11.149], [7.586, 9.566, 8.248], [0.325, 8.695, 6.377], [10.347, 1.604, 8.729], [0.586, 2.57, 6.102], [9.581, 3.553, 11.414], [6.732, 8.081, 6.243], [9.77, 9.441, 10.095], [4.459, 7.767, 10.109], [8.67, 9.219, 20.627], [5.171, 6.496, 20.826], [1.672, 7.97, 22.212], [10.396, 7.97, 18.63], [3.413, 1.574, 22.636], [10.418, 0.134, 21.106], [5.164, 3.966, 20.629], [10.418, 5.382, 21.113], [8.916, 5.261, 17.012], [5.173, 7.969, 22.216], [3.437, 5.234, 18.997], [1.489, 9.635, 14.268], [6.919, 0.132, 21.113], [5.441, 7.173, 17.706], [6.917, 1.572, 22.641], [5.183, 2.125, 15.335], [10.421, 9.265, 22.579], [1.669, 6.495, 20.824], [1.62, 7.911, 16.792], [8.894, 3.929, 18.462], [1.667, 1.246, 20.82], [10.353, 1.507, 14.99], [8.665, 2.718, 22.217], [1.655, 9.194, 18.387], [3.461, -0.036, 18.946], [6.992, 4.04, 15.926], [7.93, 8.398, 15.026], [5.686, 2.22, 17.726], [1.665, 2.718, 22.213], [6.924, 9.265, 22.589], [9.911, 7.445, 15.258], [2.988, 5.323, 14.965], [3.42, 6.826, 22.636], [6.839, 6.765, 15.066], [3.959, 7.806, 15.521], [5.016, 3.866, 18.561], [10.272, 1.114, 17.027], [3.374, 6.645, 17.057], [10.417, 1.571, 22.637], [3.419, 5.383, 21.111], [8.67, 6.496, 20.825], [3.726, 1.142, 17.175], [1.731, 4.015, 18.542], [8.668, 1.249, 20.824], [10.464, 6.668, 17.12], [1.597, 5.403, 17.11], [3.423, 9.268, 22.587], [10.422, 6.823, 22.64], [0.21, 2.788, 18.126], [8.693, 9.194, 18.445], [5.176, 9.216, 20.631], [5.169, 1.245, 20.827], [6.926, 4.789, 18.819], [8.672, 7.969, 22.214], [6.918, 5.381, 21.114], [3.277, 7.975, 18.62], [1.72, 0.327, 17.027], [3.418, 0.132, 21.11], [6.908, 4.014, 22.59], [1.675, 9.217, 20.626], [10.448, 5.18, 19.044], [5.165, 2.72, 22.215], [6.912, 9.963, 19.001], [10.354, 0.016, 18.909], [5.105, 9.036, 18.488], [8.659, 3.968, 20.632], [6.922, 6.822, 22.641], [1.665, 3.967, 20.63], [6.873, 5.987, 16.792], [10.41, 4.014, 22.586], [3.414, 4.017, 22.587], [8.98, 10.104, 16.695], [8.066, 7.703, 17.219], [6.133, 6.58, 11.823], [7.187, 2.124, 11.294], [3.923, 3.742, 15.251], [3.275, 8.736, 14.22], [3.287, 2.686, 18.526], [2.415, 5.564, 13.234], [8.872, 9.437, 12.156], [6.454, 9.628, 14.552], [5.052, 10.191, 16.929], [3.684, 0.051, 14.758], [4.311, 8.464, 12.695], [6.972, 2.37, 16.196], [9.304, 9.802, 14.013], [5.03, 1.25, 12.701], [0.716, 5.148, 12.642], [8.436, 2.238, 17.402], [7.732, 1.493, 14.62], [1.807, 0.945, 14.744], [5.388, 0.53, 14.343], [0.374, 8.345, 13.922]]}, "run_times": ["melt and quench of 2 cells with the learned potential PET-MAD, 64 runs (165 atoms): 2,270 to 5,485 s each on 4 vCPUs (AMD EPYC, Intel Xeon).", "r²SCAN relaxation, 128 runs (165 atoms): 124 to 843 s each on 16 vCPUs (AMD EPYC, Intel Xeon).", "HSE06 single point, 4 runs (165 atoms): 485 to 1,230 s each on 16 vCPUs (AMD EPYC, Intel Xeon)."]}